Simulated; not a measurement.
{"formula": "ZrCrAl4", "space_group": "Pmma", "property": "orbital make-up of the electronic states", "method": {"name": "r²SCAN, with Löwdin's projections of the states", "program": "our DFT code", "known_error": "In our tests on 61 crystals, our DFT code and VASP agreed within 0.05 eV on a centre and 1 point on a share nine times in ten, but another choice of orbitals often changes a share by 10 to 60% of itself, and typically moves a centre by 0.1 eV, or by 0.3 for an early metal's d and 0.7 for a metal's p."}, "notes": ["Our DFT code projects the states on free atoms' orbitals, made orthogonal by Löwdin's method, and our own script averages over energy, so counts and shares are approximate.", "A shell's centre is the mean energy of the middle 80% of its filled states, over all its element's atoms, and its marks are the means around their 10% and 90% points. Its count includes its share of the bonds, so a formally empty shell has one too.", "Energies are from the Fermi level, and states are counted down to −17 eV. A shell may have gaps between its marks, so its centre is a mean and needn't be a level. Weight in a distant band can pull a mark far out, and the centre too.", "Densities of states are of both spins, and are converged to about 5%, except beside narrow peaks and in dips. Those at the Fermi level are averaged over about 0.1 eV, so beside a steep edge they take in its tail.", "The rest of the states lies in shells that aren't named, such as most elements' outer s, or in no orbital, as between the atoms. Most metals' empty p shells aren't projected on, so their neighbours' counts and shares take in part of that weight.", "The remaining notes are on the crystal's structure and ground state.", "r²SCAN puts the magnetic metals Cr, Fe and Co too low in energy beside many of their compounds, so one that has been made can seem unstable, most of all where that element is among its competing phases.", "r²SCAN can give a metal moments that are too large, or that the real one lacks, and can choose the wrong order."], "values": {"filled_shells": {"Zr 4d": {"electrons_per_atom": 3.1, "centre_eV": -2.08, "lower_mark_eV": -5.1, "upper_mark_eV": -0.4}, "Cr 3d": {"electrons_per_atom": 5.4, "centre_eV": -1.89, "lower_mark_eV": -4.1, "upper_mark_eV": -0.5}, "Al 3p": {"electrons_per_atom": 2.2, "centre_eV": -3.64, "lower_mark_eV": -7.6, "upper_mark_eV": -0.9}}, "states_at_the_fermi_level_per_eV_per_atom": 0.39, "mean_states_per_eV_per_atom_in_ranges_from_the_fermi_level": {"−1.5 to 0 eV": 0.57, "−0.3 to 0 eV": 0.53, "0 to 0.3 eV": 0.38, "0 to 1.5 eV": 0.54}, "shares_at_the_fermi_level_percent": {"Cr 3d": 36, "Al 3p": 29, "Zr 4d": 24, "the rest": 11}, "states_at_the_fermi_level_per_eV_per_atom_of_its_element": {"Zr 4d": 0.55, "Cr 3d": 0.84, "Al 3p": 0.17}}, "structure": {"cell": {"a": 7.658, "b": 3.987, "c": 6.606}, "sites": [["Zr", "2e", 0.25, 0, 0.3681], ["Cr", "2e", 0.25, 0, 0.7845], ["Al", "2a", 0, 0, 0], ["Al", "2f", 0.25, 0.5, 0.0433], ["Al", "4j", 0.0586, 0.5, 0.6842]], "relaxed_in": "r²SCAN", "starting_structure": "a guess, made by putting other elements into a known structure and scaling its cell"}, "ground_state": {"method": "r²SCAN", "program": "our DFT code", "energy_above_hull_meV_per_atom": 245, "magnetic_order": "antiferromagnetic"}, "notes_on_the_results": {"notes": ["Within 1.5 eV of the Fermi level the density of states, per eV and atom and averaged over about 0.1 eV, is highest (0.81) at −1.45 eV. Within 1.5 eV of the Fermi level it is lowest (0.35) at +0.15 eV."]}, "run_times": {"this_property": ["Our DFT code, r²SCAN single point with density of states (24 atoms, 135 k-points, 765-point k-mesh for the density of states, spin-polarised): 58 s on 16 vCPUs (AMD EPYC)."]}}